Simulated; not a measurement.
{"formula": "NaLi6SbO6", "space_group": "R-3m", "property": "spin–orbit splittings at the band edges", "method": {"name": "r²SCAN with spin–orbit coupling", "program": "dft", "known_error": "In our tests on 11 semiconductors with no atom heavier than tellurium, r²SCAN's split-off energies were typically 5% under the measured ones (in Carrier and Wei, arXiv:cond-mat/0403409), while its gaps are usually too narrow, and its spin splittings have had only one test against measurement (Sakano et al., arXiv:1205.3005)."}, "notes": ["The bands, and so the gap, were made self-consistent with spin–orbit coupling, with no atom moved.", "The crystal has an inversion, which with time reversal keeps every level twofold, so no band's spins are split.", "The remaining notes are on the crystal's structure and ground state.", "The gap in r²SCAN is typically 20 to 30% too narrow, by our tests."], "structure": {"cell": {"a": 8.192, "c": 7.054}, "sites": [["Na", "3a", 0, 0, 0], ["Li", "18g", 0.3441, 0, 0.5], ["Sb", "3b", 0, 0, 0.5], ["O", "18h", 0.1179, 0.8821, 0.6574]], "relaxed_in": "r²SCAN", "starting_structure": "a calculated one, made by putting other elements into a structure from the Materials Project or the Crystallography Open Database and relaxing it with the learned potential PET-OMat"}, "values": {"r²SCAN_gap_without_the_coupling_eV": 3.68, "r²SCAN_gap_with_the_coupling_eV": 3.68, "valence_top_at": "Γ", "conduction_bottom_at": "Γ", "valence_spin_splitting_meV": 0, "valence_spin_splitting_coefficient_α_eV_Å": 0, "conduction_spin_splitting_meV": 0, "conduction_spin_splitting_coefficient_α_eV_Å": 0}, "ground_state": {"method": "r²SCAN", "program": "dft", "energy_above_hull_meV_per_atom": 0, "magnetic_order": "none"}, "notes_on_the_results": {"notes": ["Without the coupling, neither edge is a threefold level that lies clear of the other bands, so no split-off energy is given."]}, "run_times": {"this_property": ["r²SCAN+SOC single point with band energies (14 atoms, 80 k-points, with a search for the band edges over many further k-points): 11 s on 16 vCPUs (Intel Xeon)."]}}